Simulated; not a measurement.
{"formula": "YSc2Se4", "space_group": "Cmcm", "property": "orbital make-up of the electronic states", "method": {"name": "r²SCAN, with Löwdin's projections of the states", "program": "our DFT code", "known_error": "In our tests on 61 crystals, our DFT code and VASP agreed within 0.05 eV on a centre and 1 point on a share nine times in ten, but another choice of orbitals often changes a share by 10 to 60% of itself, and typically moves a centre by 0.1 eV, or by 0.3 for an early metal's d and 0.7 for a metal's p."}, "notes": ["Our DFT code projects the states on free atoms' orbitals, made orthogonal by Löwdin's method, and our own script averages over energy, so counts and shares are approximate.", "A shell's centre is the mean energy of the middle 80% of its filled states, over all its element's atoms, and its marks are the means around their 10% and 90% points. Its count includes its share of the bonds, so a formally empty shell has one too.", "Energies are from the Fermi level, and states are counted down to −17 eV. A shell may have gaps between its marks, so its centre is a mean and needn't be a level. Weight in a distant band can pull a mark far out, and the centre too.", "Densities of states are of both spins, and are converged to about 5%, except beside narrow peaks and in dips. Those at the Fermi level are averaged over about 0.1 eV, so beside a steep edge they take in its tail.", "The rest of the states lies in shells that aren't named, such as most elements' outer s, or in no orbital, as between the atoms. Most metals' empty p shells aren't projected on, so their neighbours' counts and shares take in part of that weight.", "The d shells of Y and Sc are wide enough to take in part of the neighbours' states, so their weight in the filled states and at the Fermi level can be too high.", "These states are calculated without spin–orbit coupling, which would split Se 4p."], "caution": "The crystal's structure or ground state is in some doubt; see the notes after the results.", "structure": {"cell": {"a": 3.849, "b": 12.736, "c": 13.302}, "sites": [["Y", "4c", 0, 0.1239, 0.25], ["Sc", "8f", 0, 0.3719, 0.0655], ["Se", "4a", 0, 0, 0], ["Se", "4c", 0, 0.4585, 0.25], ["Se", "8f", 0, 0.2731, 0.6177]], "relaxed_in": "r²SCAN", "starting_structure": "a calculated one from the Alexandria database"}, "values": {"filled_shells": {"Y 4d": {"electrons_per_atom": 1.8, "centre_eV": null, "lower_mark_eV": null, "upper_mark_eV": -2.3}, "Sc 3d": {"electrons_per_atom": 1.8, "centre_eV": null, "lower_mark_eV": null, "upper_mark_eV": -0.4}, "Se 4p": {"electrons_per_atom": 4.8, "centre_eV": -4.51, "lower_mark_eV": -6.1, "upper_mark_eV": -3.1}}, "states_at_the_fermi_level_per_eV_per_atom": 0.47, "mean_states_per_eV_per_atom_in_ranges_from_the_fermi_level": {"−1.5 to 0 eV": 0.096, "−0.3 to 0 eV": 0.2, "0 to 0.3 eV": 0.72, "0 to 1.5 eV": 1.31}, "shares_at_the_fermi_level_percent": {"Sc 3d": 75, "Y 4d": 11, "Se 4p": 7, "the rest": 7}, "states_at_the_fermi_level_per_eV_per_atom_of_its_element": {"Y 4d": 0.37, "Sc 3d": 1.25, "Se 4p": 0.056}}, "ground_state": {"method": "r²SCAN", "program": "our DFT code", "energy_above_hull_meV_per_atom": 30, "magnetic_order": "none"}, "notes_on_the_results": {"notes": ["Part of Y 4d lies far down, among the s bands, which pull its lower mark down to −12.8 eV, and can pull its centre too, which comes out at −5.17 eV, so neither is given as a value.", "Part of Sc 3d lies far down, among the s bands, which pull its lower mark down to −9.6 eV, and can pull its centre too, which comes out at −3.95 eV, so neither is given as a value.", "Within 1.5 eV of the Fermi level the density of states, per eV and atom and averaged over about 0.1 eV, is highest (1.93) at +1.35 eV. Unaveraged, it is under 0.002, as in a gap or a very light band, from about −2.08 to −1.33 eV.", "The remaining notes are on the crystal's structure and ground state.", "Another structure of this formula, one from Alexandria in space group P2/m, lies 27 meV per atom below the crystal."]}, "run_times": {"this_property": ["Our DFT code, r²SCAN single point with density of states (14 atoms, 300 k-points, 1,620-point k-mesh for the density of states): 1.8 min on 16 vCPUs (Intel Xeon)."]}}